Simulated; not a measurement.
{"material": "amorphous Ca₀.₉Al₀.₁O₀.₉N₀.₁ on GaN", "family": "amorphous insulators on GaN and silicon carbide", "design": {"channel": "GaN", "host": "Ca", "guest": "Al", "share": 0.1, "nitrogen": 0.1}, "what": "one periodic stack of amorphous Ca₀.₉Al₀.₁O₀.₉N₀.₁ and GaN(0001), with two interfaces", "formula": "Al6Ca54Ga120H18N126O63", "method": "Quenched from the melt with the learned potential PET-MAD, and partly relaxed in r²SCAN with the channel's inner planes held. The barriers use this stack's line-up, HSE06 edges for the channel, and dielectric-dependent PBE0 edges for the vibrating glass. The channel is two mirrored halves, whose backs are capped with hydrogen and face each other across a gap.", "check_against_measurements": {"summary": "Barriers for holes were compared with 18 photoemission values from three groups, mostly of simple oxides on GaN. A change of insulator within one group's values was 0.63 eV off, against 1.03 eV for predicting no change, but among the metal oxides alone it was hardly better than predicting no change. Barriers for electrons failed the same check (1.6 eV off, no better than no change), and oxynitrides, the interface's own dipole and the other properties are unchecked.", "properties": {"barrier for holes": {"bar": "missed, with an error in a change of 0.63 eV, where 0.5 was allowed and predicting no change gives 1.03", "least_change_taken_as_resolved": "0.65 eV"}}, "failed": {"barrier for electrons": "an error in a change of 1.63 eV, against a bar of 0.50 and 1.60 for predicting no change"}}, "known_limit": "Against 12 measured cases on GaN and SiC, ten of this method's conduction edges were within about 0.8 eV, as often high as low. MgO's was about 3 eV too low, and that of an oxide of Al and Ti 1.5 eV too high. So a change in the barrier for electrons between insulators was no better than predicting none.", "caveats": ["By our own rule, a cell is partly crystallised if its cations' strongest Bragg peak is over half a perfect crystal's. Glassy ones have 0.15 to 0.4 of it, and some lie between.", "The hybrid's gaps of these glasses can miss those of real films by about 2 eV either way. Silica's is 9.9 eV against a measured 8.9 (Afanas'ev and Stesmans, 2000), and MgO's barriers on GaN are 2.3 eV for holes and 0.1 for electrons, against a measured 1.2 and 2.8 (Supardan and colleagues, 2019)."], "quench_ps": 13.8, "partly_crystallised": false, "strongest_bragg_peak_of_the_cations": 0.197, "barriers_ev": {"electrons": 0.86, "holes": -0.635}, "r2scan_gap_at_one_k_point_ev": 1.103, "largest_force_left_ev_angstrom": 0.156, "structure_from_learned_potential": {"lattice_angstrom": [[9.567, 5.524, 0.0], [-9.567, 5.524, 0.0], [0.0, 0.0, 55.031]], "sites_fractional": [["Ga", 0.0063, 0.4891, 0.5075], ["Ga", 0.1693, 0.8366, 0.5097], ["Ga", 0.9979, 0.0003, 0.5107], ["Ga", 0.1657, 0.3535, 0.5098], ["Ga", 0.3398, 0.6743, 0.5127], ["Ga", 0.3339, 0.1745, 0.5108], ["Ga", 0.5016, 0.4978, 0.5091], ["Ga", 0.6702, 0.8265, 0.5116], ["Ga", 0.5044, 0.9983, 0.5004], ["Ga", 0.6581, 0.3234, 0.5129], ["Ga", 0.8422, 0.6637, 0.511], ["Ga", 0.8269, 0.1581, 0.5094], ["N", 0.1684, 0.6666, 0.4991], ["N", 0.3369, 0.0052, 0.4984], ["N", 0.1662, 0.1751, 0.5001], ["N", 0.3407, 0.5103, 0.4981], ["N", 0.5054, 0.8312, 0.4977], ["N", 0.5004, 0.3318, 0.4978], ["N", 0.6728, 0.6617, 0.4986], ["N", 0.8311, 0.9943, 0.4981], ["N", 0.6677, 0.1685, 0.4969], ["N", 0.8334, 0.4897, 0.5], ["N", 0.0038, 0.8364, 0.4983], ["N", 0.9909, 0.3218, 0.4958], ["Ga", 0.1676, 0.6669, 0.4629], ["Ga", 0.3311, 0.0012, 0.4619], ["Ga", 0.166, 0.168, 0.4636], ["Ga", 0.3345, 0.5013, 0.4629], ["Ga", 0.5007, 0.8291, 0.4619], ["Ga", 0.5005, 0.3332, 0.4628], ["Ga", 0.6677, 0.666, 0.4632], ["Ga", 0.8329, 0.9989, 0.463], ["Ga", 0.6703, 0.1707, 0.4615], ["Ga", 0.8325, 0.4984, 0.4635], ["Ga", 0.9995, 0.8336, 0.4629], ["Ga", 0.999, 0.3315, 0.4614], ["N", 0.0, 0.5, 0.451], ["N", 0.1667, 0.8333, 0.451], ["N", 0.0, 0.0, 0.451], ["N", 0.1667, 0.3333, 0.451], ["N", 0.3333, 0.6667, 0.451], ["N", 0.3333, 0.1667, 0.451], ["N", 0.5, 0.5, 0.451], ["N", 0.6667, 0.8333, 0.451], ["N", 0.5, 0.0, 0.451], ["N", 0.6667, 0.3333, 0.451], ["N", 0.8333, 0.6667, 0.451], ["N", 0.8333, 0.1667, 0.451], ["Ga", 0.0, 0.5, 0.4155], ["Ga", 0.1667, 0.8333, 0.4155], ["Ga", 0.0, 0.0, 0.4155], ["Ga", 0.1667, 0.3333, 0.4155], ["Ga", 0.3333, 0.6667, 0.4155], ["Ga", 0.3333, 0.1667, 0.4155], ["Ga", 0.5, 0.5, 0.4155], ["Ga", 0.6667, 0.8333, 0.4155], ["Ga", 0.5, 0.0, 0.4155], ["Ga", 0.6667, 0.3333, 0.4155], ["Ga", 0.8333, 0.6667, 0.4155], ["Ga", 0.8333, 0.1667, 0.4155], ["N", 0.1667, 0.6667, 0.4038], ["N", 0.3333, 1.0, 0.4038], ["N", 0.1667, 0.1667, 0.4038], ["N", 0.3333, 0.5, 0.4038], ["N", 0.5, 0.8333, 0.4038], ["N", 0.5, 0.3333, 0.4038], ["N", 0.6667, 0.6667, 0.4038], ["N", 0.8333, 1.0, 0.4038], ["N", 0.6667, 0.1667, 0.4038], ["N", 0.8333, 0.5, 0.4038], ["N", 0.0, 0.8333, 0.4038], ["N", 1.0, 0.3333, 0.4038], ["Ga", 0.1667, 0.6667, 0.3683], ["Ga", 0.3333, 1.0, 0.3683], ["Ga", 0.1667, 0.1667, 0.3683], ["Ga", 0.3333, 0.5, 0.3683], ["Ga", 0.5, 0.8333, 0.3683], ["Ga", 0.5, 0.3333, 0.3683], ["Ga", 0.6667, 0.6667, 0.3683], ["Ga", 0.8333, 1.0, 0.3683], ["Ga", 0.6667, 0.1667, 0.3683], ["Ga", 0.8333, 0.5, 0.3683], ["Ga", 0.0, 0.8333, 0.3683], ["Ga", 1.0, 0.3333, 0.3683], ["N", 0.0, 0.5, 0.3566], ["N", 0.1667, 0.8333, 0.3566], ["N", 0.0, 0.0, 0.3566], ["N", 0.1667, 0.3333, 0.3566], ["N", 0.3333, 0.6667, 0.3566], ["N", 0.3333, 0.1667, 0.3566], ["N", 0.5, 0.5, 0.3566], ["N", 0.6667, 0.8333, 0.3566], ["N", 0.5, 0.0, 0.3566], ["N", 0.6667, 0.3333, 0.3566], ["N", 0.8333, 0.6667, 0.3566], ["N", 0.8333, 0.1667, 0.3566], ["Ga", 0.0, 0.5, 0.3211], ["Ga", 0.1667, 0.8333, 0.3211], ["Ga", 0.0, 0.0, 0.3211], ["Ga", 0.1667, 0.3333, 0.3211], ["Ga", 0.3333, 0.6667, 0.3211], ["Ga", 0.3333, 0.1667, 0.3211], ["Ga", 0.5, 0.5, 0.3211], ["Ga", 0.6667, 0.8333, 0.3211], ["Ga", 0.5, 0.0, 0.3211], ["Ga", 0.6667, 0.3333, 0.3211], ["Ga", 0.8333, 0.6667, 0.3211], ["Ga", 0.8333, 0.1667, 0.3211], ["N", 0.1667, 0.6667, 0.3094], ["N", 0.3333, 1.0, 0.3094], ["N", 0.1667, 0.1667, 0.3094], ["N", 0.3333, 0.5, 0.3094], ["N", 0.5, 0.8333, 0.3094], ["N", 0.5, 0.3333, 0.3094], ["N", 0.6667, 0.6667, 0.3094], ["N", 0.8333, 1.0, 0.3094], ["N", 0.6667, 0.1667, 0.3094], ["N", 0.8333, 0.5, 0.3094], ["N", 0.0, 0.8333, 0.3094], ["N", 1.0, 0.3333, 0.3094], ["H", 0.3333, 1.0, 0.2909], ["H", 0.1667, 0.1667, 0.2909], ["H", 0.3333, 0.5, 0.2909], ["H", 0.5, 0.8333, 0.2909], ["H", 0.6667, 0.6667, 0.2909], ["H", 0.6667, 0.1667, 0.2909], ["H", 0.8333, 0.5, 0.2909], ["H", 0.0, 0.8333, 0.2909], ["H", 1.0, 0.3333, 0.2909], ["Ga", 0.9989, 0.4987, 0.9983], ["Ga", 0.1673, 0.8315, 0.006], ["Ga", 0.9992, 0.0011, 0.9989], ["Ga", 0.1694, 0.3316, 0.9948], ["Ga", 0.3396, 0.6734, 0.9979], ["Ga", 0.3258, 0.1585, 0.9998], ["Ga", 0.5017, 0.5033, 0.0071], ["Ga", 0.6659, 0.8316, 0.0014], ["Ga", 0.5024, 0.0002, 0.9999], ["Ga", 0.6649, 0.332, 0.9972], ["Ga", 0.8328, 0.6671, 0.9977], ["Ga", 0.8354, 0.1681, 0.9986], ["N", 0.1692, 0.665, 0.0114], ["N", 0.335, 0.9985, 0.0125], ["N", 0.1648, 0.1669, 0.0114], ["N", 0.3316, 0.5014, 0.0103], ["N", 0.4995, 0.8335, 0.0127], ["N", 0.4968, 0.3309, 0.0109], ["N", 0.6708, 0.6668, 0.0131], ["N", 0.833, 0.9999, 0.0116], ["N", 0.6685, 0.1697, 0.0108], ["N", 0.8307, 0.4995, 0.0105], ["N", 0.9999, 0.8337, 0.0111], ["N", 0.0044, 0.3347, 0.0104], ["Ga", 0.1668, 0.6642, 0.0473], ["Ga", 0.3353, 0.0011, 0.0479], ["Ga", 0.166, 0.1675, 0.0464], ["Ga", 0.3296, 0.4994, 0.0469], ["Ga", 0.4995, 0.8331, 0.0473], ["Ga", 0.5004, 0.331, 0.0473], ["Ga", 0.6693, 0.6686, 0.0483], ["Ga", 0.8337, 0.0011, 0.0468], ["Ga", 0.668, 0.1676, 0.0464], ["Ga", 0.8329, 0.4997, 0.046], ["Ga", 0.9981, 0.8337, 0.0473], ["Ga", 0.0009, 0.3332, 0.0459], ["N", 0.0, 0.5, 0.0588], ["N", 0.1667, 0.8333, 0.0588], ["N", 0.0, 0.0, 0.0588], ["N", 0.1667, 0.3333, 0.0588], ["N", 0.3333, 0.6667, 0.0588], ["N", 0.3333, 0.1667, 0.0588], ["N", 0.5, 0.5, 0.0588], ["N", 0.6667, 0.8333, 0.0588], ["N", 0.5, 0.0, 0.0588], ["N", 0.6667, 0.3333, 0.0588], ["N", 0.8333, 0.6667, 0.0588], ["N", 0.8333, 0.1667, 0.0588], ["Ga", 0.0, 0.5, 0.0944], ["Ga", 0.1667, 0.8333, 0.0944], ["Ga", 0.0, 0.0, 0.0944], ["Ga", 0.1667, 0.3333, 0.0944], ["Ga", 0.3333, 0.6667, 0.0944], ["Ga", 0.3333, 0.1667, 0.0944], ["Ga", 0.5, 0.5, 0.0944], ["Ga", 0.6667, 0.8333, 0.0944], ["Ga", 0.5, 0.0, 0.0944], ["Ga", 0.6667, 0.3333, 0.0944], ["Ga", 0.8333, 0.6667, 0.0944], ["Ga", 0.8333, 0.1667, 0.0944], ["N", 0.1667, 0.6667, 0.106], ["N", 0.3333, 1.0, 0.106], ["N", 0.1667, 0.1667, 0.106], ["N", 0.3333, 0.5, 0.106], ["N", 0.5, 0.8333, 0.106], ["N", 0.5, 0.3333, 0.106], ["N", 0.6667, 0.6667, 0.106], ["N", 0.8333, 1.0, 0.106], ["N", 0.6667, 0.1667, 0.106], ["N", 0.8333, 0.5, 0.106], ["N", 0.0, 0.8333, 0.106], ["N", 1.0, 0.3333, 0.106], ["Ga", 0.1667, 0.6667, 0.1416], ["Ga", 0.3333, 1.0, 0.1416], ["Ga", 0.1667, 0.1667, 0.1416], ["Ga", 0.3333, 0.5, 0.1416], ["Ga", 0.5, 0.8333, 0.1416], ["Ga", 0.5, 0.3333, 0.1416], ["Ga", 0.6667, 0.6667, 0.1416], ["Ga", 0.8333, 1.0, 0.1416], ["Ga", 0.6667, 0.1667, 0.1416], ["Ga", 0.8333, 0.5, 0.1416], ["Ga", 0.0, 0.8333, 0.1416], ["Ga", 1.0, 0.3333, 0.1416], ["N", 0.0, 0.5, 0.1532], ["N", 0.1667, 0.8333, 0.1532], ["N", 0.0, 0.0, 0.1532], ["N", 0.1667, 0.3333, 0.1532], ["N", 0.3333, 0.6667, 0.1532], ["N", 0.3333, 0.1667, 0.1532], ["N", 0.5, 0.5, 0.1532], ["N", 0.6667, 0.8333, 0.1532], ["N", 0.5, 0.0, 0.1532], ["N", 0.6667, 0.3333, 0.1532], ["N", 0.8333, 0.6667, 0.1532], ["N", 0.8333, 0.1667, 0.1532], ["Ga", 0.0, 0.5, 0.1888], ["Ga", 0.1667, 0.8333, 0.1888], ["Ga", 0.0, 0.0, 0.1888], ["Ga", 0.1667, 0.3333, 0.1888], ["Ga", 0.3333, 0.6667, 0.1888], ["Ga", 0.3333, 0.1667, 0.1888], ["Ga", 0.5, 0.5, 0.1888], ["Ga", 0.6667, 0.8333, 0.1888], ["Ga", 0.5, 0.0, 0.1888], ["Ga", 0.6667, 0.3333, 0.1888], ["Ga", 0.8333, 0.6667, 0.1888], ["Ga", 0.8333, 0.1667, 0.1888], ["N", 0.1667, 0.6667, 0.2004], ["N", 0.3333, 1.0, 0.2004], ["N", 0.1667, 0.1667, 0.2004], ["N", 0.3333, 0.5, 0.2004], ["N", 0.5, 0.8333, 0.2004], ["N", 0.5, 0.3333, 0.2004], ["N", 0.6667, 0.6667, 0.2004], ["N", 0.8333, 1.0, 0.2004], ["N", 0.6667, 0.1667, 0.2004], ["N", 0.8333, 0.5, 0.2004], ["N", 0.0, 0.8333, 0.2004], ["N", 1.0, 0.3333, 0.2004], ["H", 0.3333, 1.0, 0.2189], ["H", 0.1667, 0.1667, 0.2189], ["H", 0.3333, 0.5, 0.2189], ["H", 0.5, 0.8333, 0.2189], ["H", 0.6667, 0.6667, 0.2189], ["H", 0.6667, 0.1667, 0.2189], ["H", 0.8333, 0.5, 0.2189], ["H", 0.0, 0.8333, 0.2189], ["H", 1.0, 0.3333, 0.2189], ["N", 0.1387, 0.4304, 0.5396], ["Ca", 0.9695, 0.0259, 0.6648], ["O", 0.794, 0.1416, 0.542], ["Ca", 0.6631, 0.7723, 0.6294], ["O", 0.0671, 0.8851, 0.6642], ["O", 0.3073, 0.1165, 0.6422], ["O", 0.5152, 0.8596, 0.6316], ["O", 0.7219, 0.6016, 0.6393], ["Ca", 0.9326, 0.5859, 0.8202], ["O", 0.5864, 0.7248, 0.691], ["O", 0.8632, 0.5339, 0.6862], ["Ca", 0.0859, 0.698, 0.6763], ["Ca", 0.0251, 0.5266, 0.7174], ["Ca", 0.8064, 0.4387, 0.6466], ["Ca", 0.6406, 0.1002, 0.7506], ["Ca", 0.4574, 0.8132, 0.5911], ["O", 0.7837, 0.0619, 0.6646], ["Ca", 0.3794, 0.9591, 0.7154], ["O", 0.4091, 0.9395, 0.7577], ["O", 0.2138, 0.6009, 0.6882], ["O", 0.1265, 0.7707, 0.7283], ["O", 0.1741, 0.1551, 0.7499], ["Ca", 0.1792, 0.4005, 0.6114], ["O", 0.321, 0.1342, 0.9675], ["Ca", 0.716, 0.8556, 0.7233], ["Ca", 0.1796, 0.3021, 0.9077], ["O", 0.5065, 0.0371, 0.5876], ["Ca", 0.691, 0.2854, 0.5855], ["O", 0.7163, 0.1942, 0.8994], ["Ca", 0.147, 0.2159, 0.5572], ["O", 0.9163, 0.299, 0.7], ["Ca", 0.1433, 0.6439, 0.5571], ["O", 0.3546, 0.6953, 0.9644], ["O", 0.7938, 0.8125, 0.8991], ["O", 0.3672, 0.733, 0.5451], ["O", 0.3505, 0.2411, 0.9167], ["O", 0.5937, 0.4108, 0.5836], ["Ca", 0.8069, 0.9876, 0.5646], ["Ca", 0.8288, 0.5137, 0.9467], ["O", 0.8744, 0.6609, 0.5435], ["Ca", 0.2392, 0.7152, 0.7604], ["Ca", 0.0281, 0.845, 0.563], ["O", 0.9135, 0.5623, 0.8582], ["Al", 0.5198, 0.841, 0.9555], ["Ca", 0.9552, 0.0364, 0.7706], ["Ca", 0.3827, 0.2788, 0.7165], ["O", 0.6002, 0.2677, 0.5442], ["Ca", 0.0642, 0.9552, 0.7205], ["O", 0.9176, 0.0432, 0.7052], ["Ca", 0.3465, 0.1057, 0.7672], ["Ca", 0.4429, 0.3382, 0.9516], ["O", 0.8277, 0.4579, 0.7419], ["Ca", 0.3676, 0.5521, 0.5639], ["O", 0.0688, 0.761, 0.5972], ["Ca", 0.7707, 0.0048, 0.8998], ["O", 0.616, 0.9152, 0.9291], ["O", 0.9917, 0.1139, 0.9226], ["Ca", 0.3663, 0.5598, 0.7103], ["Ca", 0.0561, 0.2571, 0.7274], ["O", 0.9826, 0.1836, 0.5885], ["Ca", 0.1756, 0.0555, 0.9383], ["Ca", 0.5051, 0.4723, 0.6139], ["O", 0.7553, 0.4765, 0.9089], ["Ca", 0.572, 0.3538, 0.8227], ["Ca", 0.6176, 0.4206, 0.7621], ["Ca", 0.1692, 0.5224, 0.9446], ["O", 0.6439, 0.3292, 0.9639], ["Al", 0.0682, 0.604, 0.6064], ["O", 0.5664, 0.6798, 0.5932], ["O", 0.168, 0.4846, 0.746], ["Ca", 0.9457, 0.32, 0.5629], ["Ca", 0.95, 0.7649, 0.63], ["O", 0.0836, 0.227, 0.6421], ["Al", 0.8078, 0.1161, 0.6956], ["N", 0.8757, 0.8467, 0.7485], ["O", 0.5777, 0.4103, 0.8599], ["O", 0.8947, 0.934, 0.6237], ["O", 0.1982, 0.8563, 0.5426], ["Ca", 0.6869, 0.5898, 0.6811], ["Ca", 0.9214, 0.4016, 0.773], ["O", 0.8762, 0.1798, 0.7615], ["O", 0.0075, 0.525, 0.9661], ["Ca", 0.9391, 0.6864, 0.7556], ["Ca", 0.3037, 0.3857, 0.7671], ["Ca", 0.7029, 0.3301, 0.7074], ["O", 0.2295, 0.3384, 0.6966], ["O", 0.3519, 0.4962, 0.6404], ["O", 0.7549, 0.4274, 0.7969], ["O", 0.7096, 0.2377, 0.6256], ["O", 0.6686, 0.7996, 0.544], ["Ca", 0.1421, 0.1151, 0.6144], ["Al", 0.998, 0.166, 0.9535], ["Ca", 0.558, 0.9002, 0.6743], ["O", 0.5384, 0.368, 0.6856], ["O", 0.511, 0.9852, 0.9674], ["O", 0.9904, 0.0023, 0.5445], ["O", 0.4646, 0.4789, 0.7405], ["Al", 0.4484, 0.327, 0.5634], ["O", 0.1028, 0.446, 0.907], ["Ca", 0.8511, 0.1391, 0.6257], ["O", 0.9442, 0.474, 0.5865], ["Ca", 0.6682, 0.1452, 0.9413], ["Ca", 0.4219, 0.0312, 0.5521], ["O", 0.5205, 0.2186, 0.7394], ["Ca", 0.5644, 0.2912, 0.8935], ["Ca", 0.6832, 0.6232, 0.5633], ["O", 0.4853, 0.4705, 0.5427], ["Ca", 0.3397, 0.3165, 0.6634], ["O", 0.427, 0.3035, 0.7888], ["N", 0.0538, 0.5691, 0.6391], ["Ca", 0.489, 0.0596, 0.6284], ["O", 0.9911, 0.0084, 0.9655], ["N", 0.6353, 0.0343, 0.7105], ["Ca", 0.9045, 0.4164, 0.8896], ["O", 0.8243, 0.6837, 0.9653], ["O", 0.2688, 0.0666, 0.6969], ["Al", 0.2525, 0.9987, 0.6671], ["O", 0.2342, 0.6211, 0.5948], ["Ca", 0.0949, 0.3892, 0.6706], ["Ca", 0.307, 0.6755, 0.6466], ["Ca", 0.7922, 0.83, 0.9408], ["O", 0.8509, 0.17, 0.965], ["O", 0.6325, 0.793, 0.9696], ["N", 0.1735, 0.3204, 0.9603], ["O", 0.3401, 0.9008, 0.6681], ["O", 0.0596, 0.6374, 0.785], ["N", 0.3106, 0.3266, 0.5866], ["Ca", 0.7653, 0.6171, 0.8794], ["O", 0.3255, 0.1739, 0.5451]]}, "structure_after_r2scan": {"lattice_angstrom": [[9.567, 5.524, 0.0], [-9.567, 5.524, 0.0], [0.0, 0.0, 55.031]], "sites_fractional": [["Ga", 0.011, 0.4895, 0.5094], ["Ga", 0.1691, 0.8385, 0.5103], ["Ga", 0.996, 0.0013, 0.5116], ["Ga", 0.1604, 0.3562, 0.5097], ["Ga", 0.3373, 0.6799, 0.5125], ["Ga", 0.3321, 0.178, 0.5118], ["Ga", 0.498, 0.498, 0.5102], ["Ga", 0.6698, 0.8256, 0.5116], ["Ga", 0.504, 0.9997, 0.5009], ["Ga", 0.6657, 0.3264, 0.5133], ["Ga", 0.8406, 0.6626, 0.5116], ["Ga", 0.8293, 0.1562, 0.5079], ["N", 0.1684, 0.6706, 0.4987], ["N", 0.3368, 0.0084, 0.499], ["N", 0.1649, 0.1773, 0.5007], ["N", 0.3373, 0.5112, 0.4988], ["N", 0.5056, 0.8329, 0.4978], ["N", 0.5026, 0.3332, 0.4992], ["N", 0.6701, 0.6592, 0.4989], ["N", 0.8303, 0.9903, 0.4975], ["N", 0.6683, 0.1681, 0.4968], ["N", 0.8379, 0.4926, 0.5003], ["N", 0.0026, 0.8374, 0.499], ["N", 0.9898, 0.3223, 0.4948], ["Ga", 0.1669, 0.667, 0.4631], ["Ga", 0.3309, 0.0014, 0.4623], ["Ga", 0.1654, 0.1684, 0.4639], ["Ga", 0.3342, 0.5017, 0.4632], ["Ga", 0.5009, 0.8295, 0.4621], ["Ga", 0.5011, 0.3335, 0.4635], ["Ga", 0.6677, 0.6655, 0.4635], ["Ga", 0.833, 0.998, 0.4627], ["Ga", 0.6701, 0.1706, 0.4616], ["Ga", 0.8339, 0.4987, 0.464], ["Ga", 0.9992, 0.8337, 0.4634], ["Ga", 0.9991, 0.3323, 0.461], ["N", 0.0, 0.5, 0.451], ["N", 0.1667, 0.8333, 0.451], ["N", 0.0, 0.0, 0.451], ["N", 0.1667, 0.3333, 0.451], ["N", 0.3333, 0.6667, 0.451], ["N", 0.3333, 0.1667, 0.451], ["N", 0.5, 0.5, 0.451], ["N", 0.6667, 0.8333, 0.451], ["N", 0.5, 0.0, 0.451], ["N", 0.6667, 0.3333, 0.451], ["N", 0.8333, 0.6667, 0.451], ["N", 0.8333, 0.1667, 0.451], ["Ga", 0.0, 0.5, 0.4155], ["Ga", 0.1667, 0.8333, 0.4155], ["Ga", 0.0, 0.0, 0.4155], ["Ga", 0.1667, 0.3333, 0.4155], ["Ga", 0.3333, 0.6667, 0.4155], ["Ga", 0.3333, 0.1667, 0.4155], ["Ga", 0.5, 0.5, 0.4155], ["Ga", 0.6667, 0.8333, 0.4155], ["Ga", 0.5, 0.0, 0.4155], ["Ga", 0.6667, 0.3333, 0.4155], ["Ga", 0.8333, 0.6667, 0.4155], ["Ga", 0.8333, 0.1667, 0.4155], ["N", 0.1667, 0.6667, 0.4038], ["N", 0.3333, 1.0, 0.4038], ["N", 0.1667, 0.1667, 0.4038], ["N", 0.3333, 0.5, 0.4038], ["N", 0.5, 0.8333, 0.4038], ["N", 0.5, 0.3333, 0.4038], ["N", 0.6667, 0.6667, 0.4038], ["N", 0.8333, 1.0, 0.4038], ["N", 0.6667, 0.1667, 0.4038], ["N", 0.8333, 0.5, 0.4038], ["N", 0.0, 0.8333, 0.4038], ["N", 1.0, 0.3333, 0.4038], ["Ga", 0.1667, 0.6667, 0.3683], ["Ga", 0.3333, 1.0, 0.3683], ["Ga", 0.1667, 0.1667, 0.3683], ["Ga", 0.3333, 0.5, 0.3683], ["Ga", 0.5, 0.8333, 0.3683], ["Ga", 0.5, 0.3333, 0.3683], ["Ga", 0.6667, 0.6667, 0.3683], ["Ga", 0.8333, 1.0, 0.3683], ["Ga", 0.6667, 0.1667, 0.3683], ["Ga", 0.8333, 0.5, 0.3683], ["Ga", 0.0, 0.8333, 0.3683], ["Ga", 1.0, 0.3333, 0.3683], ["N", 0.0, 0.5, 0.3566], ["N", 0.1667, 0.8333, 0.3566], ["N", 0.0, 0.0, 0.3566], ["N", 0.1667, 0.3333, 0.3566], ["N", 0.3333, 0.6667, 0.3566], ["N", 0.3333, 0.1667, 0.3566], ["N", 0.5, 0.5, 0.3566], ["N", 0.6667, 0.8333, 0.3566], ["N", 0.5, 0.0, 0.3566], ["N", 0.6667, 0.3333, 0.3566], ["N", 0.8333, 0.6667, 0.3566], ["N", 0.8333, 0.1667, 0.3566], ["Ga", 0.0, 0.5, 0.3211], ["Ga", 0.1667, 0.8333, 0.3211], ["Ga", 0.0, 0.0, 0.3211], ["Ga", 0.1667, 0.3333, 0.3211], ["Ga", 0.3333, 0.6667, 0.3211], ["Ga", 0.3333, 0.1667, 0.3211], ["Ga", 0.5, 0.5, 0.3211], ["Ga", 0.6667, 0.8333, 0.3211], ["Ga", 0.5, 0.0, 0.3211], ["Ga", 0.6667, 0.3333, 0.3211], ["Ga", 0.8333, 0.6667, 0.3211], ["Ga", 0.8333, 0.1667, 0.3211], ["N", 0.1667, 0.6667, 0.3094], ["N", 0.3333, 1.0, 0.3094], ["N", 0.1667, 0.1667, 0.3094], ["N", 0.3333, 0.5, 0.3094], ["N", 0.5, 0.8333, 0.3094], ["N", 0.5, 0.3333, 0.3094], ["N", 0.6667, 0.6667, 0.3094], ["N", 0.8333, 1.0, 0.3094], ["N", 0.6667, 0.1667, 0.3094], ["N", 0.8333, 0.5, 0.3094], ["N", 0.0, 0.8333, 0.3094], ["N", 1.0, 0.3333, 0.3094], ["H", 0.3333, 1.0, 0.2909], ["H", 0.1667, 0.1667, 0.2909], ["H", 0.3333, 0.5, 0.2909], ["H", 0.5, 0.8333, 0.2909], ["H", 0.6667, 0.6667, 0.2909], ["H", 0.6667, 0.1667, 0.2909], ["H", 0.8333, 0.5, 0.2909], ["H", 0.0, 0.8333, 0.2909], ["H", 1.0, 0.3333, 0.2909], ["Ga", 0.9981, 0.499, 0.9985], ["Ga", 0.1672, 0.832, 0.0059], ["Ga", 0.9985, 0.0012, 0.9992], ["Ga", 0.1676, 0.331, 0.9947], ["Ga", 0.3383, 0.673, 0.9982], ["Ga", 0.3253, 0.1587, 0.9995], ["Ga", 0.5011, 0.5034, 0.0068], ["Ga", 0.6651, 0.8317, 0.0016], ["Ga", 0.5018, 0.0004, 0.0001], ["Ga", 0.6647, 0.3316, 0.9978], ["Ga", 0.832, 0.667, 0.9979], ["Ga", 0.8342, 0.1677, 0.9988], ["N", 0.1685, 0.6653, 0.0115], ["N", 0.3347, 0.9991, 0.0124], ["N", 0.1647, 0.1671, 0.0113], ["N", 0.3309, 0.501, 0.0102], ["N", 0.4987, 0.8333, 0.0128], ["N", 0.4962, 0.331, 0.0109], ["N", 0.67, 0.667, 0.013], ["N", 0.8325, 1.0, 0.0117], ["N", 0.6681, 0.1691, 0.0111], ["N", 0.8304, 0.4997, 0.0107], ["N", 0.9996, 0.8337, 0.0111], ["N", 0.0032, 0.3345, 0.0105], ["Ga", 0.1667, 0.6643, 0.0473], ["Ga", 0.3353, 0.0013, 0.0478], ["Ga", 0.166, 0.1676, 0.0463], ["Ga", 0.3294, 0.4993, 0.0468], ["Ga", 0.4994, 0.8332, 0.0473], ["Ga", 0.5001, 0.3311, 0.0472], ["Ga", 0.6692, 0.6685, 0.0481], ["Ga", 0.8336, 0.0011, 0.0468], ["Ga", 0.668, 0.1675, 0.0465], ["Ga", 0.8329, 0.4997, 0.0461], ["Ga", 0.998, 0.8337, 0.0472], ["Ga", 0.0007, 0.3331, 0.0458], ["N", 0.0, 0.5, 0.0588], ["N", 0.1667, 0.8333, 0.0588], ["N", 0.0, 0.0, 0.0588], ["N", 0.1667, 0.3333, 0.0588], ["N", 0.3333, 0.6667, 0.0588], ["N", 0.3333, 0.1667, 0.0588], ["N", 0.5, 0.5, 0.0588], ["N", 0.6667, 0.8333, 0.0588], ["N", 0.5, 0.0, 0.0588], ["N", 0.6667, 0.3333, 0.0588], ["N", 0.8333, 0.6667, 0.0588], ["N", 0.8333, 0.1667, 0.0588], ["Ga", 0.0, 0.5, 0.0944], ["Ga", 0.1667, 0.8333, 0.0944], ["Ga", 0.0, 0.0, 0.0944], ["Ga", 0.1667, 0.3333, 0.0944], ["Ga", 0.3333, 0.6667, 0.0944], ["Ga", 0.3333, 0.1667, 0.0944], ["Ga", 0.5, 0.5, 0.0944], ["Ga", 0.6667, 0.8333, 0.0944], ["Ga", 0.5, 0.0, 0.0944], ["Ga", 0.6667, 0.3333, 0.0944], ["Ga", 0.8333, 0.6667, 0.0944], ["Ga", 0.8333, 0.1667, 0.0944], ["N", 0.1667, 0.6667, 0.106], ["N", 0.3333, 1.0, 0.106], ["N", 0.1667, 0.1667, 0.106], ["N", 0.3333, 0.5, 0.106], ["N", 0.5, 0.8333, 0.106], ["N", 0.5, 0.3333, 0.106], ["N", 0.6667, 0.6667, 0.106], ["N", 0.8333, 1.0, 0.106], ["N", 0.6667, 0.1667, 0.106], ["N", 0.8333, 0.5, 0.106], ["N", 0.0, 0.8333, 0.106], ["N", 1.0, 0.3333, 0.106], ["Ga", 0.1667, 0.6667, 0.1416], ["Ga", 0.3333, 1.0, 0.1416], ["Ga", 0.1667, 0.1667, 0.1416], ["Ga", 0.3333, 0.5, 0.1416], ["Ga", 0.5, 0.8333, 0.1416], ["Ga", 0.5, 0.3333, 0.1416], ["Ga", 0.6667, 0.6667, 0.1416], ["Ga", 0.8333, 1.0, 0.1416], ["Ga", 0.6667, 0.1667, 0.1416], ["Ga", 0.8333, 0.5, 0.1416], ["Ga", 0.0, 0.8333, 0.1416], ["Ga", 1.0, 0.3333, 0.1416], ["N", 0.0, 0.5, 0.1532], ["N", 0.1667, 0.8333, 0.1532], ["N", 0.0, 0.0, 0.1532], ["N", 0.1667, 0.3333, 0.1532], ["N", 0.3333, 0.6667, 0.1532], ["N", 0.3333, 0.1667, 0.1532], ["N", 0.5, 0.5, 0.1532], ["N", 0.6667, 0.8333, 0.1532], ["N", 0.5, 0.0, 0.1532], ["N", 0.6667, 0.3333, 0.1532], ["N", 0.8333, 0.6667, 0.1532], ["N", 0.8333, 0.1667, 0.1532], ["Ga", 0.0, 0.5, 0.1888], ["Ga", 0.1667, 0.8333, 0.1888], ["Ga", 0.0, 0.0, 0.1888], ["Ga", 0.1667, 0.3333, 0.1888], ["Ga", 0.3333, 0.6667, 0.1888], ["Ga", 0.3333, 0.1667, 0.1888], ["Ga", 0.5, 0.5, 0.1888], ["Ga", 0.6667, 0.8333, 0.1888], ["Ga", 0.5, 0.0, 0.1888], ["Ga", 0.6667, 0.3333, 0.1888], ["Ga", 0.8333, 0.6667, 0.1888], ["Ga", 0.8333, 0.1667, 0.1888], ["N", 0.1667, 0.6667, 0.2004], ["N", 0.3333, 1.0, 0.2004], ["N", 0.1667, 0.1667, 0.2004], ["N", 0.3333, 0.5, 0.2004], ["N", 0.5, 0.8333, 0.2004], ["N", 0.5, 0.3333, 0.2004], ["N", 0.6667, 0.6667, 0.2004], ["N", 0.8333, 1.0, 0.2004], ["N", 0.6667, 0.1667, 0.2004], ["N", 0.8333, 0.5, 0.2004], ["N", 0.0, 0.8333, 0.2004], ["N", 1.0, 0.3333, 0.2004], ["H", 0.3333, 1.0, 0.2189], ["H", 0.1667, 0.1667, 0.2189], ["H", 0.3333, 0.5, 0.2189], ["H", 0.5, 0.8333, 0.2189], ["H", 0.6667, 0.6667, 0.2189], ["H", 0.6667, 0.1667, 0.2189], ["H", 0.8333, 0.5, 0.2189], ["H", 0.0, 0.8333, 0.2189], ["H", 1.0, 0.3333, 0.2189], ["N", 0.1036, 0.4387, 0.5381], ["Ca", 0.9416, 0.0385, 0.667], ["O", 0.8187, 0.1348, 0.5403], ["Ca", 0.6381, 0.7814, 0.6312], ["O", 0.0328, 0.8923, 0.6675], ["O", 0.2643, 0.1241, 0.6443], ["O", 0.4869, 0.8656, 0.6339], ["O", 0.6876, 0.608, 0.6412], ["Ca", 0.904, 0.5866, 0.8228], ["O", 0.5502, 0.7257, 0.694], ["O", 0.8311, 0.5423, 0.6888], ["Ca", 0.0558, 0.7083, 0.6791], ["Ca", 0.9907, 0.5313, 0.7197], ["Ca", 0.7733, 0.449, 0.6498], ["Ca", 0.6084, 0.1065, 0.753], ["Ca", 0.4326, 0.8219, 0.5946], ["O", 0.7479, 0.0607, 0.6669], ["Ca", 0.3536, 0.9739, 0.7182], ["O", 0.3765, 0.9467, 0.7603], ["O", 0.1839, 0.6098, 0.6897], ["O", 0.0914, 0.7726, 0.7309], ["O", 0.1415, 0.1631, 0.7519], ["Ca", 0.1275, 0.4062, 0.6105], ["O", 0.3196, 0.1322, 0.9672], ["Ca", 0.684, 0.8607, 0.7259], ["Ca", 0.1717, 0.3003, 0.9086], ["O", 0.4872, 0.0464, 0.5901], ["Ca", 0.6608, 0.2909, 0.5907], ["O", 0.7078, 0.1853, 0.899], ["Ca", 0.0875, 0.2267, 0.5584], ["O", 0.8812, 0.3023, 0.7016], ["Ca", 0.1281, 0.6465, 0.5582], ["O", 0.3513, 0.695, 0.9646], ["O", 0.7826, 0.8057, 0.9002], ["O", 0.3558, 0.7381, 0.5448], ["O", 0.3407, 0.2317, 0.9161], ["O", 0.5495, 0.4011, 0.5849], ["Ca", 0.7876, 0.9796, 0.566], ["Ca", 0.8251, 0.5116, 0.9468], ["O", 0.8665, 0.6587, 0.5445], ["Ca", 0.2066, 0.7226, 0.7624], ["Ca", 0.0218, 0.8524, 0.563], ["O", 0.8968, 0.5601, 0.8606], ["Al", 0.5165, 0.8408, 0.9557], ["Ca", 0.9251, 0.0457, 0.773], ["Ca", 0.3484, 0.285, 0.7178], ["O", 0.6525, 0.2773, 0.5454], ["Ca", 0.0293, 0.9578, 0.7228], ["O", 0.8846, 0.0479, 0.7074], ["Ca", 0.3119, 0.1115, 0.7689], ["Ca", 0.4493, 0.3316, 0.95], ["O", 0.7936, 0.4607, 0.7439], ["Ca", 0.3602, 0.5687, 0.5646], ["O", 0.0252, 0.7625, 0.5985], ["Ca", 0.7608, 0.9984, 0.8999], ["O", 0.6079, 0.9118, 0.929], ["O", 0.9842, 0.1097, 0.9229], ["Ca", 0.3303, 0.5649, 0.7128], ["Ca", 0.0227, 0.2613, 0.7291], ["O", 0.9366, 0.185, 0.5898], ["Ca", 0.1698, 0.0538, 0.9385], ["Ca", 0.4677, 0.4807, 0.6149], ["O", 0.729, 0.459, 0.9105], ["Ca", 0.5379, 0.3589, 0.8234], ["Ca", 0.5833, 0.4253, 0.7633], ["Ca", 0.1658, 0.5222, 0.9447], ["O", 0.6447, 0.3266, 0.9646], ["Al", 0.0361, 0.6139, 0.6082], ["O", 0.5455, 0.6887, 0.5939], ["O", 0.139, 0.4915, 0.7473], ["Ca", 0.8795, 0.3262, 0.5588], ["Ca", 0.9215, 0.772, 0.6327], ["O", 0.0406, 0.2379, 0.643], ["Al", 0.7727, 0.1183, 0.6978], ["N", 0.8445, 0.854, 0.7516], ["O", 0.5589, 0.4045, 0.8611], ["O", 0.8664, 0.9433, 0.6265], ["O", 0.1941, 0.8623, 0.5434], ["Ca", 0.653, 0.5968, 0.6833], ["Ca", 0.8867, 0.4055, 0.7752], ["O", 0.8436, 0.1864, 0.7638], ["O", 0.0055, 0.5261, 0.9663], ["Ca", 0.904, 0.6897, 0.7585], ["Ca", 0.2701, 0.3919, 0.769], ["Ca", 0.6697, 0.3351, 0.7093], ["O", 0.1951, 0.3443, 0.6978], ["O", 0.312, 0.4997, 0.6403], ["O", 0.7232, 0.4355, 0.7985], ["O", 0.6706, 0.2438, 0.6301], ["O", 0.6625, 0.7933, 0.544], ["Ca", 0.096, 0.1229, 0.6158], ["Al", 0.9932, 0.1638, 0.9536], ["Ca", 0.5218, 0.9, 0.6769], ["O", 0.5053, 0.3749, 0.687], ["O", 0.5099, 0.9858, 0.9676], ["O", 0.9855, 0.0064, 0.5453], ["O", 0.4301, 0.4812, 0.7422], ["Al", 0.4, 0.3305, 0.566], ["O", 0.0877, 0.4389, 0.9079], ["Ca", 0.8096, 0.1409, 0.628], ["O", 0.9252, 0.4691, 0.5895], ["Ca", 0.6655, 0.1437, 0.941], ["Ca", 0.4212, 0.0411, 0.5529], ["O", 0.4851, 0.2212, 0.7406], ["Ca", 0.5476, 0.2767, 0.8927], ["Ca", 0.6705, 0.6165, 0.5644], ["O", 0.467, 0.4739, 0.5437], ["Ca", 0.3071, 0.3286, 0.6645], ["O", 0.3935, 0.3086, 0.7902], ["N", 0.0202, 0.5866, 0.6411], ["Ca", 0.4515, 0.0626, 0.632], ["O", 0.9888, 0.0078, 0.9659], ["N", 0.6015, 0.0363, 0.7131], ["Ca", 0.8892, 0.4094, 0.8902], ["O", 0.8207, 0.6812, 0.9655], ["O", 0.2355, 0.0715, 0.6995], ["Al", 0.2183, 0.0079, 0.6695], ["O", 0.2087, 0.6413, 0.5972], ["Ca", 0.0599, 0.3975, 0.6721], ["Ca", 0.2711, 0.6803, 0.6475], ["Ca", 0.7896, 0.8303, 0.9412], ["O", 0.8459, 0.1666, 0.9653], ["O", 0.6311, 0.7955, 0.9698], ["N", 0.1677, 0.3192, 0.9602], ["O", 0.3117, 0.9156, 0.6689], ["O", 0.0267, 0.6393, 0.787], ["N", 0.2676, 0.3394, 0.5858], ["Ca", 0.7439, 0.6067, 0.8815], ["O", 0.3324, 0.1826, 0.5462]]}, "definitions": "The barrier for holes is the channel's valence edge less the insulator's, and that for electrons is the insulator's conduction edge less the channel's. By our own rule, the glass's valence edge passes over one filled level for every 20 anions, which in oxides usually puts it 0.2 to 0.7 eV under the highest, and with nitrogen can put it further. Its conduction edge passes over up to as many empty levels that are spread over fewer than ten atoms.", "run_times": ["r²SCAN and HSE06 on the channel's crystal (4 atoms): 11 s on 16 vCPUs (Intel Xeon).", "melt, quench and vibrations of the glass with PET-MAD, 6 runs (116 atoms): 1,103 to 1,540 s each on 4 vCPUs (AMD EPYC, Intel Xeon).", "r²SCAN relaxation of the glass in the DFT code, 6 runs (116 atoms): 385 to 1,664 s each on 16 vCPUs (Intel Xeon).", "levels of the glass in the DFT code, once with HSE06 and twice with dielectric-dependent PBE0, 6 runs (116 atoms): 487 to 954 s each on 16 vCPUs (Intel Xeon).", "melt and quench of the insulator on the channel with PET-MAD, 10 runs (297 atoms): 513 to 1,358 s each on 16 vCPUs (AMD EPYC, Intel Xeon).", "r²SCAN relaxation of the stack in the DFT code, 10 runs (387 atoms): 1,039 to 2,640 s each on 16 vCPUs (Intel Xeon)."]}